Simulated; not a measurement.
{"formula": "Cs3Tm2BiTe6", "space_group": "C2/m", "property": "band gap", "method": {"name": "HSE06, without phonons or spin–orbit coupling, but for the values that name the coupling", "program": "Our DFT code (and our DFT code for the ground state's spin–orbit coupling)", "known_error": "In our tests on 56 compounds of Tl, Pb or Bi, HSE06 without spin–orbit coupling missed the measured gap by 0.5 eV on average, and was usually too wide."}, "notes": ["HSE06's band edges were sought on its k-mesh, at points where the ground state's bands lie at or near their edges, and where its own levels pointed to a narrower gap. So a place that symmetry doesn't fix is usually taken from those bands, and is only rough.", "Real 4f levels can lie within the gap, and absorb light below it.", "In our tests on 16 gaps under 4 eV, HSE06 with the coupling was 0.2 eV narrower than measured on average, and it can be 1 eV narrower in an ionic crystal.", "Coordinates of k are in the reciprocal axes of the conventional cell.", "The remaining notes are on the crystal's structure and ground state.", "Tm is calculated as trivalent, with its 4f electrons held in the core, so their moment and levels are left out. Its PAW file is pslibrary's, regenerated with an added f projector that was set by agreement with VASP.", "Tm's empty 4f level may really lie below the conduction band, and narrow the gap."], "values": {"band_gap_eV": 2.58, "gap_type": "indirect", "valence_top_at": "near k = (0.07, 0.24, −0.03)", "conduction_bottom_at": "zone-boundary point k = (0, 1, 0)", "least_direct_gap_eV": 2.9, "least_direct_gap_at": "zone-boundary point k = (0.5, 0.5, −0.5)", "band_gap_with_spin_orbit_eV": 1.95, "least_direct_gap_with_spin_orbit_eV": 2.02}, "structure": {"cell": {"a": 7.798, "b": 13.504, "c": 9.203, "beta": 106.39}, "sites": [["Cs", "2a", 0, 0, 0], ["Cs", "4g", 0, 0.3362, 0], ["Tm", "4h", 0, 0.167, 0.5], ["Bi", "2d", 0, 0.5, 0.5], ["Te", "4i", 0.2214, 0, 0.6893], ["Te", "8j", 0.2343, 0.3293, 0.6905]], "relaxed_in": "r²SCAN+rVV10", "starting_structure": "a calculated one from the Alexandria database"}, "ground_state": {"method": "r²SCAN+rVV10", "program": "Our DFT code, and our DFT code for spin–orbit coupling", "energy_above_hull_meV_per_atom": 3, "band_gap_eV": 2.2, "band_gap_with_spin_orbit_eV": 1.56, "magnetic_order_without_4f_moments": "none"}, "notes_on_the_results": {"notes": ["The gap with spin–orbit coupling is HSE06's, less the 0.63 eV that the coupling takes from the gap in r²SCAN+rVV10 on this structure. That is only an estimate. The least direct gap with it is estimated in the same way. HSE06 itself wasn't run with the coupling, which the build that ran it can't add with 4f electrons in the core.", "The remaining notes are on the crystal's structure and ground state.", "The earlier builds can't add it with PAW files that hold 4f electrons in the core. The two runs' gaps are 1.55 eV with the coupling and 2.18 eV without it, and the gap that is given adds that change to the ground state's own."]}, "run_times": {"this_property": ["Our DFT code, HSE06 single point with band energies (12 atoms, 3×3×3 k-mesh, bands at 9 k-points): 8.3 min on 16 vCPUs (Intel Xeon)."]}}